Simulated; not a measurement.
{"title": "H₂O breaking the Ge–Ge back bond of (*Ge)(*GeH)₂GeH, with a second H₂O as the proton's relay, on Ge(110), with one H on each top Ge atom", "sort": "cleavage of a back bond", "process": "chemical etching, by neutral molecules or atoms in a vacuum, with no ions, light or solvent", "equation": "(*Ge)(*GeH)₂GeH + H₂O(g) + H₂O(g) → (*GeH)₂GeH(OH) + *GeH + H₂O(g)", "notation": "A star marks an atom that is bound to the rest of the solid, a dot a dangling bond, and (g) one molecule or atom in the gas.", "surface": "Ge(110), with one H on each top Ge atom.", "molecules": ["H₂O, water"], "series": [{"series": "A molecule breaks one of a surface atom's bonds (the proton's relay: H₂O; the surface: Ge(110), with one H on each top Ge atom; the site: 1; the bond: to *Ge (a back bond); the atom's end groups: H; the atom's bonds to the solid: 3)", "what_changes": "the etchant", "here": "H₂O"}, {"series": "A molecule breaks one of a surface atom's bonds (the etchant: H₂O; the surface: Ge(110), with one H on each top Ge atom; the site: 1; the bond: to *Ge (a back bond); the atom's end groups: H; the atom's bonds to the solid: 3)", "what_changes": "the proton's relay", "here": "H₂O"}, {"series": "A molecule breaks one of a surface atom's bonds (the etchant: H₂O; the proton's relay: H₂O; the surface: Ge(110), with one H on each top Ge atom; the site: 1; the atom's end groups: H; the atom's bonds to the solid: 3; the kind of bond: one to the solid)", "what_changes": "the bond", "here": "to *Ge (a back bond)"}, {"series": "A molecule breaks one of a surface atom's bonds (the etchant: H₂O; the proton's relay: H₂O; the surface: Ge(110), with one H on each top Ge atom; the site: 1; the bond: to *Ge (a back bond); the atom's bonds to the solid: 3)", "what_changes": "the atom's end groups", "here": "H"}, {"series": "A molecule breaks one of a surface atom's bonds (the etchant: H₂O; the proton's relay: H₂O; the atom's end groups: H; the atom's bonds to the solid: 3; the kind of bond: one to the solid)", "what_changes": "the surface and its site, and where an atom has unlike bonds the one that breaks", "here": "Ge(110), with one H on each top Ge atom; site 1; (*Ge)(*GeH)₂GeH; bond to *Ge (a back bond)"}], "method": {"slab": "The slab was cut from the bulk crystal, with 5 atomic layers and an H-capped back. The lowest layer and its H are held. For this record DFT relaxed all but the 24 held atoms of the slab's 84 (Ge₆₀H₂₄), in a periodic cell of 12.00 by 11.31 Å at 90° (1.36 nm²) that is 27.5 Å high. The cell's sides and the held atoms' places were set beforehand, with our DFT code, another plane-wave PAW code.", "dft": "Plane-wave PAW DFT in VASP 6.6.1, with a cutoff of 500 eV, a 2×2 mesh of k-points shifted from Γ by 0.5 and 0.5 of a step, Gaussian smearing of 0.01 eV and a dipole correction. Each gas is one molecule in a box, at the same cutoff. The PAW datasets are VASP's Ge_GW, Ge_d, H_GW and O_GW_new, whose projectors are applied in real space on slabs. Of an element's two, the one with the d shell as valence is for its atoms in the bonds that the search named, those that leave, those bound to N, O or F before the step, and a gas's. Structures were converged on r²SCAN+rVV10's own forces, to 0.045 eV/Å unless a doubt says otherwise, by our optimiser, in which a learned potential only chooses the next point. Each energy is then a single point from a fresh start, with its total moment held at a whole number. Where a closed shell on a slab had orbitals that polarise easily, or a narrow gap, a start with opposed moments was tried too, and a triplet if that won, if the gap was narrow or, in r²SCAN+rVV10, if one atom had filled and empty levels close together. A molecule with a small gap was tried at other total moments. Other methods began from r²SCAN+rVV10's moments, and on a slab kept an open shell's total. The lowest state is given, and that search can miss a lower one. The values in HSE06-D3(BJ), rev-vdW-DF2 and RPBE are such single points on r²SCAN+rVV10's structures, and not those methods' own minima or saddles. RPBE has no dispersion term, so can put a state that dispersion binds, as it does a large adsorbed molecule, far too high. Short launches in RPBE start each run, seed its spins, and print the charges of r²SCAN+rVV10's orbitals, which they then hold still. Their energies and forces, of which VASP can warn, aren't used. HSE06's exact exchange is on VASP's coarser grid (PRECFOCK = Fast), which by an estimate puts about 1% of such cases off by 0.02 to 0.05 eV, or over 10% of a small value.", "search": "Paths were searched with the potential PET-MAD (PET-MAD-S 1.6, learned from r²SCAN without spin), with D3(BJ) added. From 1 choice of reacting atoms it relaxed 179 poses with the bonds half made, tried to climb from 26 of them to saddles, and drove the bonds from 16 other starts, and found 30 paths, repeats included. 4 of the lowest paths were then tried in DFT. The record gives one that runs downhill from the gas if there is one, and otherwise the lowest, preferring those without side reactions. Each saddle has a negative curvature in DFT, and was followed down on both sides. A lower path, or another reaction altogether, may exist. Any barrier between the gas and the path's start wasn't searched for in DFT. Beside those counts, a second search from 40 new starts, with another learned potential, offered DFT one further path. The lowest product was also sought by a second search, from new starts. Adsorbed forms were then sought again, by 236 relaxations on PET-MAD, this time also keeping those in which a proton passes to a base. DFT relaxed none of the new forms.", "clusters": "A value “on a cluster” is the slab's in HSE06-D3(BJ), plus the named method's less HSE06-D3(BJ)'s on H20Ge7O2, which is cut from each structure around the reacting atoms, with H on its 13 cut bonds. A gas is its own cluster. Those runs are PySCF's, all-electron and scalar-relativistic (X2C), with density fitting and no counterpoise correction. The functionals are in x2c-TZVPPall with added diffuse functions, and the VV10 and rVV10 terms are evaluated on densities that were converged without them. Whatever the cluster leaves out, such as most of a molecule's binding by dispersion, stays the hybrid's. As a test of the cut, the change from r²SCAN+rVV10 to HSE06-D3(BJ) in the barrier differs by 0.03 eV between cluster and slab, or 2% of that value. In six steps of deposition, ωB97M-V's values on a cluster lay a mean 0.07 eV (6%) from its values on the whole slab in our DFT code, mostly binding more, and 0.19 eV (25%) for one adsorption.", "zero_point_terms": "They are harmonic, from the vibrations of 16 atoms at and around the reacting bonds, with all the others held. DFT's are from central differences of 0.03 Å, which soften the turning of an X–H, so that a free H₂'s or HF's reads up to about 200i cm⁻¹. "}, "known_errors": ["Where 17 saddles from the same search were set against experiments, mostly for small molecules on silicon and metals, r²SCAN+rVV10's energy from the gas was off by 0.38 eV on average (70% of their mean size), and too low in 16. Against seven measured activation energies of eliminations from silanes, halodisilanes and germanes in the gas, r²SCAN+rVV10 with zero-point terms was off by 0.18 eV on average (8%), and missed our mark on the changes between like reactions (0.28 eV off, or about 100% of their mean size). On those molecules ωB97M-V (7%) and CCSD(T) (5%) met our marks. The highest step of one atom's removal didn't predict the measured activation energies of eight whole etches of Si and SiO₂, and missed our mark. Three of those, all by halogens or their atoms, had a stage for which no path to a stable product was found, and the other five were off by 0.8 eV on average (about 80%). These checks, and any counts of repeated searches, are from calculations in our DFT code, another code. The quickest 26 of 28 steps that were searched afresh in both codes had the same sort of outcome, though in one a search found only a part of the path. Their r²SCAN+rVV10 barriers and other energies differed by a mean 0.018 eV (under 2%), and by at most 0.05 eV but for two reaction energies (0.13 and 0.28 eV), whose searches probably found different products. The other 2 weren't compared.", "In a random 44 steps with a whole barrier, a harder search from another seed moved that by a mean 0.04 eV (3%), and lowered no highest saddle by over 0.05 eV, but in two it found only a barrier 0.3 or 0.5 eV (5 or 48%) higher. Of eight with a partial or stray path, it lowered one by 1.05 eV (75% of those barriers' mean). Of 11 with no barrier, it gave a saddle in one. ", "Energies are electronic ones, extrapolated to no smearing, with no zero-point, thermal or entropy terms and no spin–orbit coupling. They hold for this slab and coverage, and the slab's size wasn't varied for this case.", "A lower adsorbed form may still lie nearby. "], "reacting_bonds": {"mechanism_searched": "The reacting Ge atom gains OH, and the Ge atom from which it parts gains H. The proton goes by way of a second H₂O, which takes it and gives up one of its own.", "site_and_mechanism": "by a relay", "bonds_to_form": ["Ge49–O85", "O88–H86", "Ge45–H89"], "bonds_to_break": ["O85–H86", "O88–H89", "Ge49–Ge45"]}, "outcome": "Two saddles were found on the path.", "values": [{"quantity": "barrier", "definition": "The energy of saddle 2 less that of the adsorbed complex. It's the path's largest rise from a minimum to a later saddle. The path itself starts 0.05 eV above the latter, and no barrier between those two was calculated.", "eV": {"r²SCAN+rVV10": 1.74, "HSE06-D3(BJ)": 1.93, "rev-vdW-DF2": 1.58, "RPBE": 1.99, "ωB97M-V on a cluster": 2.02}, "agreement": "The slab's 3 methods with dispersion span 0.35 eV, or 20% of r²SCAN+rVV10's value.", "zero_point_term_to_add_eV": {"r²SCAN+rVV10": -0.1}}, {"quantity": "saddle's energy from the gas", "definition": "The energy of saddle 2 less that of the reactants apart. It's negative where the saddle lies below the gas's level.", "eV": {"r²SCAN+rVV10": 1.19, "HSE06-D3(BJ)": 1.44, "rev-vdW-DF2": 1.09, "RPBE": 1.9, "ωB97M-V on a cluster": 1.54}, "agreement": "The slab's 3 methods with dispersion agree on the sign, and span 0.35 eV, or 29% of r²SCAN+rVV10's value. RPBE, without dispersion, has the same sign as r²SCAN+rVV10.", "zero_point_term_to_add_eV": {"r²SCAN+rVV10": 0.02}}, {"quantity": "reverse barrier", "definition": "The energy of saddle 2 less that of the path's end. It's the largest such rise on the way back from the path's end.", "eV": {"r²SCAN+rVV10": 0.74, "HSE06-D3(BJ)": 0.8, "rev-vdW-DF2": 0.62, "RPBE": 0.74, "ωB97M-V on a cluster": 1.01}, "agreement": "The slab's 3 methods with dispersion span 0.18 eV, or 24% of r²SCAN+rVV10's value.", "zero_point_term_to_add_eV": {"r²SCAN+rVV10": -0.04}}, {"quantity": "adsorption energy", "definition": "The energy of the adsorbed complex less that of the reactants apart. It's negative where the gas binds, before it reacts. Only places near the reacting sites were searched.", "eV": {"r²SCAN+rVV10": -0.54, "HSE06-D3(BJ)": -0.5, "rev-vdW-DF2": -0.5, "RPBE": -0.09, "ωB97M-V on a cluster": -0.49}, "agreement": "The slab's 3 methods with dispersion agree on the sign, and span 0.04 eV, or 7% of r²SCAN+rVV10's value. RPBE, without dispersion, has the same sign as r²SCAN+rVV10.", "zero_point_term_to_add_eV": {"r²SCAN+rVV10": 0.12}}, {"quantity": "reaction energy", "definition": "The energy of the products apart less that of the reactants apart. It's negative where the step releases energy. The surface after was relaxed from this path's end, and may not be in its lowest form.", "eV": {"r²SCAN+rVV10": 0.57, "HSE06-D3(BJ)": 0.73, "rev-vdW-DF2": 0.53, "RPBE": 0.8, "ωB97M-V on a cluster": 0.62}, "agreement": "The slab's 3 methods with dispersion agree on the sign, and span 0.20 eV, or 35% of r²SCAN+rVV10's value. RPBE, without dispersion, has the same sign as r²SCAN+rVV10.", "zero_point_term_to_add_eV": {"r²SCAN+rVV10": -0.02}}, {"quantity": "reaction energy to the lowest product found", "definition": "The same equation's energy, to the lowest product of a separate search over sites and conformers, which a learned potential proposed and DFT relaxed. No path to that product was calculated. This case's series take this value. Its route or site: by a relay. In it Ge45 is bonded to H89, Ge28, Ge37 and Ge39; Ge49 is bonded to H73, O85, Ge57 and Ge55; O85 is bonded to H87 and Ge49; H89 is bonded to Ge45.", "eV": {"r²SCAN+rVV10": 0.52, "HSE06-D3(BJ)": 0.67, "rev-vdW-DF2": 0.48, "RPBE": 0.69}, "agreement": "The slab's 3 methods with dispersion agree on the sign, and span 0.19 eV, or 37% of r²SCAN+rVV10's value. RPBE, without dispersion, has the same sign as r²SCAN+rVV10."}, {"quantity": "reaction energy before anything leaves", "definition": "The energy of the path's end less that of the reactants apart.", "eV": {"r²SCAN+rVV10": 0.46, "HSE06-D3(BJ)": 0.64, "rev-vdW-DF2": 0.46, "RPBE": 1.15, "ωB97M-V on a cluster": 0.53}, "agreement": "The slab's 3 methods with dispersion agree on the sign, and span 0.18 eV, or 39% of r²SCAN+rVV10's value. RPBE, without dispersion, has the same sign as r²SCAN+rVV10.", "zero_point_term_to_add_eV": {"r²SCAN+rVV10": 0.06}}, {"quantity": "desorption energy of what leaves", "definition": "The energy of the products apart less that of the path's end. It includes the surface's relaxation afterwards, and no barrier to it was searched for.", "eV": {"r²SCAN+rVV10": 0.11, "HSE06-D3(BJ)": 0.09, "rev-vdW-DF2": 0.07, "RPBE": -0.36, "ωB97M-V on a cluster": 0.08}, "agreement": "The slab's 3 methods with dispersion agree on the sign, and span 0.04 eV, or 36% of r²SCAN+rVV10's value. RPBE, without dispersion, has the opposite sign to r²SCAN+rVV10.", "zero_point_term_to_add_eV": {"r²SCAN+rVV10": -0.08}}], "rate_constants": {"about": "log₁₀ of rates in s⁻¹ over one saddle at one site, by harmonic transition-state theory. Each takes its method's energies, and r²SCAN+rVV10's quantum vibrations of the atoms that the zero-point terms cover, with those under 50 cm⁻¹ raised to that. The spread is that of the methods with dispersion. It isn't the whole error, since tunnelling, other paths, anharmonic motion and the other atoms' entropy are left out. None is given where a barrier is too low for the theory, or from a molecule that the method binds by under 3kT. They haven't been checked against measurements, and aren't rates of growth or etching.", "tables": [{"of": "From the adsorbed complex over saddle 2. The molecule can desorb instead, so this doesn't rank gases by how readily they react.", "rates": [{"celsius": 25, "log10_per_second": {"r²SCAN+rVV10": -17.3, "HSE06-D3(BJ)": -20.7, "rev-vdW-DF2": -14.8, "RPBE": null, "ωB97M-V on a cluster": -22.2}, "spread_in_decades": 7.4}, {"celsius": 250, "log10_per_second": {"r²SCAN+rVV10": -6.1, "HSE06-D3(BJ)": -7.9, "rev-vdW-DF2": -4.6, "RPBE": null, "ωB97M-V on a cluster": -8.8}, "spread_in_decades": 4.2}, {"celsius": 600, "log10_per_second": {"r²SCAN+rVV10": -0.1, "HSE06-D3(BJ)": -1.3, "rev-vdW-DF2": 0.8, "RPBE": null, "ωB97M-V on a cluster": -1.8}, "spread_in_decades": 2.6}]}]}, "notes": ["Where two minima follow each other on the path, the saddle between them wasn't located. They can differ in conformation or in bonding."], "states": {"about": "All of these are r²SCAN+rVV10's, unless a key names another method. An atom's number is its place in the cell, and a bonded neighbour is any atom within about 1.3 times the sum of the covalent radii, which at a saddle can be a mere contact. Energies count from the surface before the step, with any arriving gas far away. An imaginary wavenumber is from DFT's curvature along a direction that the optimiser's model gave, so its size is roughly a lower limit. Stiff vibrations are the harmonic ones above 1300 cm⁻¹, of the atoms around the reacting bonds alone. A slab's gap and edges are those of the whole thin slab at its k-points, surface states and underside included, so they aren't the material's own. Those points omit Γ, so they can overstate even the slab's gap, and serve only to compare states. Where a molecule has no bound empty level, its LUMO is a state of its box. The dipole is the whole cell's, and is positive where its positive end is on top. Bader's charges are left out where their basins were doubtful, and on a slab with covalent bonds between like atoms, where their signs can mislead. Hirshfeld's are on another scale, and are usually several times smaller. ", "in_order": [{"state": "the surface before the step", "is": "a minimum", "lengths_Å": {"Ge49–Ge45": 2.44}, "stiff_vibrations_per_cm": [2041, 2062, 2066], "bonded_neighbours_Å": {"Ge45": "Ge49 2.44, Ge28 2.45, Ge37 2.45, Ge39 2.45", "Ge49": "H73 1.54, Ge55 2.43, Ge57 2.43, Ge45 2.44"}, "hirshfeld_charges_e": {"Ge45": 0.0, "Ge49": 0.06}, "gap_eV": {"r²SCAN+rVV10": 2.13, "HSE06-D3(BJ)": 2.47}, "band_edges_from_the_vacuum_eV": {"r²SCAN+rVV10": {"highest_filled": -4.97, "lowest_empty": -2.84}, "HSE06-D3(BJ)": {"highest_filled": -5.15, "lowest_empty": -2.68}}, "dipole_e_Å": -0.01}, {"state": "the first arriving gas", "is": "a molecule of H₂O", "lengths_Å": {"O85–H86": 0.96}, "stiff_vibrations_per_cm": [1629, 3778, 3882], "bonded_neighbours_Å": {"O85": "H86 0.96, H87 0.96", "H86": "O85 0.96"}, "hirshfeld_charges_e": {"O85": -0.31, "H86": 0.15}, "homo_lumo_gap_eV": {"r²SCAN+rVV10": 7.19, "HSE06-D3(BJ)": 7.95}}, {"state": "the second arriving gas", "is": "a molecule of H₂O", "lengths_Å": {"O88–H89": 0.96}, "stiff_vibrations_per_cm": [1629, 3778, 3882], "bonded_neighbours_Å": {"O88": "H89 0.96, H90 0.96", "H89": "O88 0.96"}, "hirshfeld_charges_e": {"O88": -0.31, "H89": 0.15}, "homo_lumo_gap_eV": {"r²SCAN+rVV10": 7.19, "HSE06-D3(BJ)": 7.95}}, {"state": "the adsorbed complex", "is": "a minimum off the path, the lowest that was found with the gas whole, which may lie at another site", "energy_eV": -0.54, "lengths_Å": {"O88–H86": 3.25, "O85–H86": 0.96, "O88–H89": 0.98, "H87–H79": 1.89, "O88–Ge57": 3.21}, "bonded_neighbours_Å": {"Ge57": "H81 1.54, Ge51 2.43, Ge49 2.43, Ge40 2.45", "H79": "Ge55 1.56", "O85": "H86 0.96, H87 0.97", "H86": "O85 0.96", "H87": "O85 0.97", "O88": "H90 0.96, H89 0.98", "H89": "O88 0.98"}, "hirshfeld_charges_e": {"Ge57": 0.07, "H79": -0.07, "O85": -0.25, "H86": 0.17, "H87": 0.13, "O88": -0.3, "H89": 0.1}, "gap_eV": {"r²SCAN+rVV10": 2.13, "HSE06-D3(BJ)": 2.47}, "dipole_e_Å": 0.03}, {"state": "the path's start", "is": "a minimum", "energy_eV": -0.49, "lengths_Å": {"Ge49–O85": 3.63, "O88–H86": 1.92, "Ge45–H89": 4.82, "O85–H86": 0.97, "O88–H89": 0.97, "Ge49–Ge45": 2.44}}, {"state": "saddle 1", "is": "a saddle", "energy_eV": 0.78, "lengths_Å": {"Ge49–O85": 2.03, "O88–H86": 1.61, "Ge45–H89": 5.21, "O85–H86": 1.01, "O88–H89": 0.97, "Ge49–Ge45": 3.06}, "angles_deg": {"H86–O85–Ge49": 128, "Ge45–Ge49–O85": 72, "O85–H86–O88": 167, "H89–O88–H86": 104, "O88–H89–Ge45": 90, "Ge49–Ge45–H89": 62}, "bonded_neighbours_Å": {"Ge45": "Ge28 2.46, Ge39 2.48, Ge37 2.50", "Ge49": "H73 1.56, O85 2.03, Ge55 2.43, Ge57 2.44", "O85": "H87 0.97, H86 1.01, Ge49 2.03", "H86": "O85 1.01", "O88": "H90 0.96, H89 0.97", "H89": "O88 0.97"}, "hirshfeld_charges_e": {"Ge45": -0.06, "Ge49": 0.18, "O85": -0.18, "H86": 0.13, "O88": -0.21, "H89": 0.15}, "gap_eV": {"r²SCAN+rVV10": 1.86, "HSE06-D3(BJ)": 2.22}, "dipole_e_Å": 0.3}, {"state": "intermediate 1", "is": "a minimum", "energy_eV": 0.67, "lengths_Å": {"Ge49–O85": 1.93, "O88–H86": 1.55, "Ge45–H89": 4.76, "O85–H86": 1.02, "O88–H89": 0.98, "Ge49–Ge45": 3.7}}, {"state": "intermediate 2", "is": "a minimum", "energy_eV": 1.04, "lengths_Å": {"Ge49–O85": 1.97, "O88–H86": 1.34, "Ge45–H89": 2.25, "O85–H86": 1.08, "O88–H89": 1.0, "Ge49–Ge45": 4.0}}, {"state": "saddle 2", "is": "a saddle", "energy_eV": 1.19, "lengths_Å": {"Ge49–O85": 1.87, "O88–H86": 1.04, "Ge45–H89": 1.8, "O85–H86": 1.45, "O88–H89": 1.26, "Ge49–Ge45": 4.24}, "angles_deg": {"H86–O85–Ge49": 105, "Ge45–Ge49–O85": 91, "O85–H86–O88": 169, "H89–O88–H86": 108, "O88–H89–Ge45": 156, "Ge49–Ge45–H89": 42}, "imaginary_wavenumber_per_cm": 905, "stiff_vibrations_per_cm": [1381, 1601, 2012, 2023, 2051, 2464, 3465, 3790], "bonded_neighbours_Å": {"Ge45": "H89 1.80, Ge28 2.46, Ge39 2.46, Ge37 2.46", "Ge49": "H73 1.54, O85 1.87, Ge55 2.46, Ge57 2.47", "O85": "H87 0.96, Ge49 1.87", "H86": "O88 1.04", "O88": "H90 0.98, H86 1.04, H89 1.26", "H89": "O88 1.26, Ge45 1.80"}, "hirshfeld_charges_e": {"Ge45": -0.04, "Ge49": 0.23, "O85": -0.26, "H86": 0.11, "O88": -0.16, "H89": 0.03}, "gap_eV": {"r²SCAN+rVV10": 1.92, "HSE06-D3(BJ)": 2.28}, "dipole_e_Å": 0.33}, {"state": "the path's end", "is": "a minimum", "energy_eV": 0.46, "lengths_Å": {"Ge49–O85": 1.82, "O88–H86": 0.98, "Ge45–H89": 1.54, "O85–H86": 1.7, "O88–H89": 2.76, "Ge49–Ge45": 4.41}, "stiff_vibrations_per_cm": [1646, 2023, 2032, 2039, 2051, 3433, 3760, 3794], "bonded_neighbours_Å": {"Ge45": "H89 1.54, Ge39 2.44, Ge28 2.44, Ge37 2.44", "Ge49": "H73 1.55, O85 1.82, Ge55 2.46, Ge57 2.46", "O85": "H87 0.96, Ge49 1.82", "H86": "O88 0.98", "O88": "H90 0.96, H86 0.98", "H89": "Ge45 1.54"}, "hirshfeld_charges_e": {"Ge45": 0.06, "Ge49": 0.24, "O85": -0.27, "H86": 0.09, "O88": -0.28, "H89": -0.07}, "gap_eV": {"r²SCAN+rVV10": 2.06, "HSE06-D3(BJ)": 2.42}, "dipole_e_Å": 0.15}, {"state": "the surface after the step", "is": "a minimum", "lengths_Å": {"Ge49–O85": 1.81, "Ge45–H89": 1.54, "Ge49–Ge45": 3.98}, "stiff_vibrations_per_cm": [2015, 2043, 2045, 2087, 3806], "bonded_neighbours_Å": {"Ge45": "H89 1.54, Ge28 2.42, Ge39 2.44, Ge37 2.44", "Ge49": "H73 1.55, O85 1.81, Ge55 2.46, Ge57 2.46", "O85": "H87 0.96, Ge49 1.81", "H89": "Ge45 1.54"}, "hirshfeld_charges_e": {"Ge45": 0.05, "Ge49": 0.23, "O85": -0.3, "H89": -0.07}, "gap_eV": {"r²SCAN+rVV10": 2.14, "HSE06-D3(BJ)": 2.49}, "band_edges_from_the_vacuum_eV": {"r²SCAN+rVV10": {"highest_filled": -4.84, "lowest_empty": -2.7}, "HSE06-D3(BJ)": {"highest_filled": -5.01, "lowest_empty": -2.52}}, "dipole_e_Å": 0.11}, {"state": "the leaving gas", "is": "a molecule of H₂O", "lengths_Å": {"O88–H86": 0.96}, "stiff_vibrations_per_cm": [1637, 3783, 3886], "bonded_neighbours_Å": {"H86": "O88 0.96", "O88": "H86 0.96, H90 0.96"}, "hirshfeld_charges_e": {"H86": 0.15, "O88": -0.31}, "homo_lumo_gap_eV": {"r²SCAN+rVV10": 7.2, "HSE06-D3(BJ)": 7.96}}]}, "structures": {"about": "Positions in Å of the reacting groups and the atoms that hold them, with the vacuum along +z. The minima and saddles are r²SCAN+rVV10's. The slab is periodic in its plane, so two bonded atoms may be printed a cell apart.", "the path's start": "Ge28 6.00 1.41 11.23; Ge37 4.01 -1.41 13.22; Ge39 8.00 -1.41 13.22; Ge45 6.00 0.01 13.23; Ge49 6.02 1.41 15.22; Ge55 4.01 2.77 15.27; Ge57 8.00 2.81 15.21; H73 6.09 0.47 16.44; O85 4.10 0.88 18.26; H86 4.72 0.14 18.39; H87 3.24 0.46 18.17; O88 6.03 -1.25 18.56; H89 6.54 -1.50 17.77; H90 5.92 -2.07 19.05", "saddle 1": "Ge28 6.00 1.37 11.28; Ge37 4.09 -1.36 13.24; Ge39 7.91 -1.34 13.22; Ge45 6.00 0.23 13.46; Ge49 5.98 2.00 15.96; Ge55 3.86 2.97 15.27; Ge57 8.13 2.92 15.26; H73 6.02 2.24 17.51; O85 5.58 0.09 16.53; H86 5.92 -0.40 17.35; H87 5.61 -0.51 15.77; O88 6.34 -1.47 18.48; H89 7.06 -1.98 18.06; H90 5.62 -2.10 18.58", "saddle 2": "Ge28 6.00 1.39 11.30; Ge37 4.06 -1.40 13.17; Ge39 7.93 -1.41 13.19; Ge45 6.00 0.10 13.39; Ge49 5.98 3.01 16.48; Ge55 3.81 3.10 15.34; Ge57 8.17 3.08 15.35; H73 6.02 4.24 17.41; O85 5.88 1.67 17.77; H86 5.90 0.43 17.03; H87 6.55 1.78 18.45; O88 5.93 -0.35 16.35; H89 5.95 0.14 15.19; H90 5.11 -0.88 16.43", "the path's end": "Ge28 6.00 1.38 11.23; Ge37 3.99 -1.43 13.25; Ge39 8.00 -1.43 13.27; Ge45 6.00 -0.03 13.22; Ge49 6.02 2.92 16.51; Ge55 3.85 3.07 15.37; Ge57 8.17 3.09 15.34; H73 6.04 4.14 17.46; O85 6.00 1.53 17.69; H86 6.12 0.00 16.96; H87 6.55 1.73 18.46; O88 5.96 -0.86 16.52; H89 5.99 0.94 14.42; H90 5.12 -1.15 16.89"}, "run_times": ["search for the step's paths with the learned potential PET-MAD and D3(BJ) (90 atoms): 4,411 s on 16 vCPUs (AMD EPYC).", "starts for a second search with the learned potential PET-MAD and D3(BJ) (90 atoms): 280 s on 8 vCPUs (AMD EPYC).", "searches for saddles and their ends with a learned potential, and not DFT (90 atoms): 247 s on one shared H100.", "single points on a second search's paths with the learned potential PET-MAD and D3(BJ) (90 atoms): 31 s on 4 vCPUs (AMD EPYC).", "search for the lowest product with the learned potential PET-MAD and D3(BJ), 2 runs (87 to 90 atoms): 237 to 242 s each on 16 vCPUs (AMD EPYC).", "first guesses at the step's saddles with the learned potential PET-MAD and D3(BJ) (87 atoms): 464 s on 16 vCPUs (AMD EPYC).", "relaxations with a learned potential, and not DFT (87 atoms): 23 s on one shared H100.", "checks of the proposed structures with the learned potential PET-MAD and D3(BJ) (87 atoms): 16 s on 8 vCPUs (Intel Xeon).", "search for adsorbed complexes with the learned potential PET-MAD and D3(BJ), 2 runs (90 atoms): 509 to 1,051 s each on 16 vCPUs (AMD EPYC, Intel Xeon).", "single points of a molecule or a capped cluster in HSE06-D3(BJ), ωB97M-V, r²SCAN+rVV10, in a triple-zeta basis, in PySCF, 6 runs (23 to 29 atoms): 182 to 424 s each on 16 vCPUs (AMD EPYC, Intel Xeon).", "single points of a molecule or a capped cluster in HSE06-D3(BJ), ωB97M-V, r²SCAN+rVV10, in a triple-zeta basis, in PySCF, 2 runs (3 atoms): 9 to 12 s each on 8 vCPUs (AMD EPYC, Intel Xeon)."]}